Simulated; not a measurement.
{"formula": "TiSbS3", "space_group": "Pnma", "property": "electric field gradients and quadrupole couplings", "method": {"name": "r²SCAN+rVV10", "program": "dft", "known_error": "In our tests on 74 crystals, none a known magnet or with a U, 83 quadrupole couplings lay typically 10% from the measured ones, but small ones can be far off, and in four salts with nearly degenerate d orbitals Fe's Mössbauer splittings were mostly 1.6 to 3 times too large."}, "notes": ["The gradients are for atoms at rest. Vzz is the tensor's principal value of largest size. A coupling is the size of eQVzz/h, for the isotope's tabulated quadrupole moment Q (Stone, IAEA, INDC(NDS)-0833, 2021). A site's number counts its element's sites in the structure's order.", "Spin–orbit coupling is left out, which can move the gradients at and beside Sb. In our tests it moved some heavy elements' by next to nothing, and Bi's in Bi₂Se₃ by over half.", "The gradients are those of the magnetic state, whose order, uneven filling of the orbitals or slight distortion can give a site a gradient or an asymmetry that the structure's symmetry forbids. Where it makes a site's atoms differ, the largest is given. An NQR line leaves out the hyperfine field of that order, which would split it.", "The remaining notes are on the crystal's structure and ground state.", "Without a U, r²SCAN+rVV10 can turn an insulating sulfide or selenide with moments into a metal, as r²SCAN did GaV₄S₈ in our tests, though most such metals had no gap in HSE06 either.", "r²SCAN+rVV10 can give a metal moments that are too large, or that the real one lacks, and can choose the wrong order."], "caution": "Some of these results are doubtful; see the notes after them.", "structure": {"cell": {"a": 8.717, "b": 3.618, "c": 13.454}, "sites": [["Ti", "4c", 0.1349, 0.25, 0.0412], ["Sb", "4c", 0.0299, 0.25, 0.6545], ["S", "4c", 0.0112, 0.25, 0.8835], ["S", "4c", 0.1727, 0.25, 0.4905], ["S", "4c", 0.286, 0.25, 0.2049]], "relaxed_in": "r²SCAN+rVV10", "starting_structure": "a calculated one from the Alexandria database"}, "values": {"sites": {"Ti": {"Vzz_1e21_V_per_m2": -3.79, "asymmetry": 0.06, "isotope": "49Ti", "quadrupole_coupling_size_MHz": 22.6, "highest_NQR_line_MHz": 4.84}, "Sb": {"Vzz_1e21_V_per_m2": -22.4, "asymmetry": 0.25, "Vzz_axis": "at 57° to its shortest bond (to S)", "isotope": "121Sb", "quadrupole_coupling_size_MHz": 294, "highest_NQR_line_MHz": 87.2}, "S1": {"Vzz_1e21_V_per_m2": 0.69, "asymmetry": 0.99, "isotope": "33S", "quadrupole_coupling_size_MHz": 1.15, "highest_NQR_line_MHz": 0.665}, "S2": {"Vzz_1e21_V_per_m2": 7.98, "asymmetry": 0.2, "isotope": "33S", "quadrupole_coupling_size_MHz": 13.4, "highest_NQR_line_MHz": 6.74}, "S3": {"Vzz_1e21_V_per_m2": -12.5, "asymmetry": 0.16, "isotope": "33S", "quadrupole_coupling_size_MHz": 20.9, "highest_NQR_line_MHz": 10.5}}}, "ground_state": {"method": "r²SCAN+rVV10", "program": "dft", "energy_above_hull_meV_per_atom": 33, "magnetic_order": "ferromagnetic", "kind_of_order_is_decided_in_this_method": false}, "notes_on_the_results": {"notes": ["By Löwdin's projections, Sb's p orbital along the axis of Vzz holds 0.93 electrons, and the two across it 0.73 each on average. These counts move charge from anions to cations, so they compare only between sites with like neighbours, and to about 0.03 electron. In our tests such counts followed large changes of a gradient, but not always those of about 10%.", "At Ti, S1, S2 and S3, a coarser mesh of k-points may change the gradient by up to a quarter, or by 0.04 × 10²¹ V/m² where it is small.", "Where the asymmetry is near 1, Vzz's sign and axis say little.", "The remaining notes are on the crystal's structure and ground state.", "The magnetic order is undecided, since the lowest states are too close to rank with confidence."]}, "run_times": {"this_property": ["r²SCAN+rVV10 single point with electric field gradients, 2 runs (20 atoms, spin-polarised): 61 s (216 k-points) and 1.7 min (432 k-points) on 16 vCPUs (AMD EPYC).", "r²SCAN+rVV10 single point (20 atoms, 224 k-points, spin-polarised): 78 s on 16 vCPUs (AMD EPYC).", "Together these used 65 vCPU-minutes."]}}